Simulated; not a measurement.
{"capacitor": "A film of wurtzite Al₀.₆₇Sc₀.₃₃N (0001), 8 cation planes thick, at +2% strain, between Mo(110) electrodes", "model": "It's a periodic stack at 0 K, which starts as one domain with abrupt, coherent interfaces, though the search may move their outermost anions. One slab of the electrode joins the film's top to the next image's bottom, which shorts the capacitor. The cell's area is 86.3 Å², each plane has 9 of the film's cations, and the electrodes are strained onto it. The alloy is one ordered arrangement, with the same composition in every layer, and its rarer cations in zigzag chains of neighbours across the film, so its gap can differ from a random alloy's. The strain is biaxial, and counted from the stress-free polar bulk. Below, the bulk is a crystal that is held at the film's lattice in the plane, and relaxed across it. Unless a change is named, the film starts stoichiometric, in whole bilayers. Polarisation is counted from the flat, layered form's, so it points to the metal-polar face.", "method": "Plane-wave PAW DFT in VASP 6.6.1 at 520 eV, with 2 irreducible k-points, Gaussian smearing of 0.15 eV and no spin. For each face the learned potential PET-MAD proposed structures, from a basin-hopping search of the registry and the outermost atoms' places, at one orientation of the electrode. Where it found several low ones, they were ranked by three DFT steps each, in a film of 6 cation planes whose middle was held as in the bulk. The whole stack's atoms and its third cell vector were then relaxed in r²SCAN+rVV10, with PET-MAD proposing the steps. Every other method is a single point on that structure. A barrier is the distance from the Fermi level to the film's band edge, extrapolated to its outermost cations along the straight line of the electrostatic potential at its middle's atoms, whose slope is the field. In a polar (001) fluorite that line is fitted with a tail from each face, which falls to 31% a plane, so its field is the one that the middle would have without the faces' distortions. r²SCAN+rVV10's edges are those of a crystal that repeats the film's middle, on a Γ-centred mesh and without spin–orbit coupling. Each other method's edges are those, moved by its difference from r²SCAN+rVV10 in the bulk. r²SCAN+rVV10, PBEsol, LDA and RPBE, whose gaps are too small, are each self-consistent in the whole stack, as is TASK, whose gap is wider. The values with HSE06's edges keep r²SCAN+rVV10's potential and Fermi level in the stack. The polarisation is the Berry phase of the crystal that repeats the middle, and the displacement field adds the electrons' response to the film's field, by PBEsol's optical permittivity. A layer's offset is null where it lacks a fifth or more of the bulk's anions. A contact is a pair within 1.2 times the sum of its covalent radii, and isn't a bond where anions lie between two metals.", "known_errors": "These ideal interfaces miss our marks against measured ones, which are rough, oxidised and full of defects. Our 52 barriers with HSE06's edges are a mean of 0.6 eV (28%) off, counting three that we couldn't calculate as wholly wrong, and their changes between electrodes 0.47 eV (94%), with 71% of signs right. In GaN the Fermi level always came out too near the valence band, by up to 1.2 eV. In our own tests, HSE06 in the whole stack differed from its edges alone by a mean of 0.15 eV, and by up to 0.7 (25%). An electrode twice as thick moved two stacks' barriers by up to 0.07 eV (3%), and Quantum ESPRESSO matched VASP's PBEsol barriers to a mean of 0.01 eV (under 1%). The barriers' changes on switching also miss our mark. Eight are a mean of 0.7 eV (130%) from measured ones, which is worse than guessing no change. SrRuO₃'s screening length on BaTiO₃ is 2.1 and 3.4 times two measured ones. An electrode twice as thick moved two stacks' changes by 0.05 eV (14 and 10%). Faces of nearly the same energy can have very different barriers, and the search can miss a lower one. Between HfO₂, Hf₀.₅Zr₀.₅O₂ and ZrO₂ on one electrode, beyond the usual shift between those films, 30% of the barriers differed by over 0.25 eV (14% of their mean), and the worst by 2.5 eV, which can reverse the change on switching. So such a difference may come from the face that was found, and not from the film or electrode.", "numerical_checks": "The relaxation took 5 DFT points, and left a largest force of 0.024 eV/Å. A single point with spin ended with no moment over 0.05 µB. A finer k-mesh moves PBEsol's barriers by up to 0.016 eV (0.7% of its gap), and the voltage across the film from 0.224 to 0.224 V (by 0%).", "doubts": ["The electrode is strained by up to 5.7%."], "the_film's_bulk": {"lattice": "held at the film's in the plane", "atoms_in_its_cell": 12, "that_cell's_r²SCAN+rVV10_edges_A": [5.749, 5.77, 4.833], "angles_deg": [90.0, 90.0, 119.9], "gaps_eV": {"r²SCAN+rVV10": 2.73, "PBEsol": 2.26, "LDA": 2.22, "RPBE": 2.4, "TASK": 3.35, "HSE06": 3.6}, "the_polar_phase's_r²SCAN+rVV10_polarisation_across_the_film_uC_per_cm2": 91.0, "its_PBEsol_optical_permittivity": 5.82}, "the_electrodes": {"crystal": "bcc Mo", "face": "Mo(110)", "r²SCAN+rVV10_bulk_a_b_c_A": [3.14, 3.14, 3.14], "principal_strains_to_fit_the_film_percent": [5.7, -2.4], "atomic_planes": 5, "atoms_in_its_first_plane": {"Mo": 12}}, "on_switching": {"about": "The downward state is the upward one inverted. Each polarity has its own lowest interfaces, so these include any change in their bonding or registry, which a real electrode may not follow. The effective screening length is ε₀ times the barrier's change over the displacement field's, and is negative where that bonding outweighs the imperfect screening.", "either_electrode": {"electron_barrier_with_the_polarisation_pointing_away_less_towards_it_eV": {"r²SCAN+rVV10": -0.25, "PBEsol": -0.22, "LDA": -0.2, "RPBE": -0.23, "TASK": -0.28, "the_methods_agree_in_sign": "yes", "PBEsol_on_a_finer_k-mesh": -0.22}, "r²SCAN+rVV10_effective_screening_length_A": -0.011}}, "polarised_upwards": {"outcome": "It stays polar, with 103% of the bulk's polarisation across its middle.", "between_the_outermost_cation_planes_A": 16.99, "barriers_at_the_bottom_and_top_eV": {"HSE06's edges on r²SCAN+rVV10's line-up": {"for_electrons": [1.1, 1.35], "for_holes": [2.6, 2.36]}, "r²SCAN+rVV10": {"for_electrons": [0.77, 1.02], "for_holes": [2.07, 1.82]}, "PBEsol": {"for_electrons": [0.56, 0.78], "for_holes": [1.81, 1.58]}, "LDA": {"for_electrons": [0.53, 0.73], "for_holes": [1.79, 1.59]}, "RPBE": {"for_electrons": [0.65, 0.88], "for_holes": [1.86, 1.63]}, "TASK": {"for_electrons": [1.08, 1.36], "for_holes": [2.38, 2.1]}, "PBEsol_on_a_finer_k-mesh": {"for_electrons": [0.58, 0.8], "for_holes": [1.79, 1.57]}}, "upward_field_in_the_film_MV_per_cm": {"r²SCAN+rVV10": 1.4, "PBEsol": 1.3, "LDA": 1.2, "RPBE": 1.4, "TASK": 1.6}, "r²SCAN+rVV10_in_the_middle": {"upward_polarisation_of_its_structure_at_no_field_uC_per_cm2": 94.0, "upward_displacement_field_uC_per_cm2": 94.8, "strain_across_the_film_percent": 0.4}, "r²SCAN+rVV10_cation_planes_from_the_bottom": {"height_A": [0.0, 2.42, 4.85, 7.28, 9.7, 12.13, 14.56, 16.99], "cations'_offset_above_their_layer's_anions_A": [0.48, 0.44, 0.44, 0.44, 0.44, 0.44, 0.44, 0.46], "that_offset_in_the_bulk_A": [0.43, 0.43, 0.43, 0.43, 0.43, 0.43, 0.43, 0.43], "states_at_the_Fermi_level_per_eV_and_cation": [0.046, 0.0059, 0.00085, 0.00016, 0.00035, 0.0018, 0.011, 0.058], "cations'_mean_Bader_charge_e": [2.18, 2.23, 2.23, 2.23, 2.23, 2.23, 2.22, 2.05]}, "r²SCAN+rVV10_interfaces": {"bottom": {"outermost_cations_to_the_electrode's_first_plane_A": 2.5, "that_plane's_buckling_A": 0.28, "outermost_non-metals'_heights_beyond_those_cations_A": {"N": [0.11, 0.15, 0.18, 0.38, 0.61, 0.63, 0.64, 0.8, 0.84]}, "contacts_from_the_film_to_the_electrode": [{"pair": "N–Mo", "per_nm2": 18.5, "shortest_and_mean_A": [2.07, 2.34]}, {"pair": "Al–Mo", "per_nm2": 13.9, "shortest_and_mean_A": [2.63, 2.92]}, {"pair": "Sc–Mo", "per_nm2": 13.9, "shortest_and_mean_A": [2.69, 3.22]}], "Bader_charge_of_the_electrode's_nearer_half_e_per_nm2": 2.87, "outermost_non-metals'_mean_Bader_charges_e": {"N": -2.01}, "search": "PET-MAD relaxed 192 structures, and DFT tried 3. In J/m² over the chosen one they had 0.00, 0.19, 0.24 in r²SCAN+rVV10, roughly, and 0.00, 0.21, 0.27 on PET-MAD."}, "top": {"outermost_cations_to_the_electrode's_first_plane_A": 2.53, "that_plane's_buckling_A": 0.4, "outermost_non-metals'_heights_beyond_those_cations_A": {"N": [-0.57, -0.53, -0.51, -0.49, -0.47, -0.46, -0.43, -0.4, -0.31]}, "contacts_from_the_film_to_the_electrode": [{"pair": "N–Mo", "per_nm2": 1.2, "shortest_and_mean_A": [2.59, 2.59]}, {"pair": "Al–Mo", "per_nm2": 18.5, "shortest_and_mean_A": [2.73, 2.96]}, {"pair": "Sc–Mo", "per_nm2": 17.4, "shortest_and_mean_A": [2.73, 3.5]}], "Bader_charge_of_the_electrode's_nearer_half_e_per_nm2": -2.8, "outermost_non-metals'_mean_Bader_charges_e": {"N": -2.21}, "search": "PET-MAD relaxed 192 structures, and DFT tried 4. In J/m² over the chosen one they had 0.00, 0.29, 0.27, 0.28 in r²SCAN+rVV10, roughly, and 0.00, 0.22, 0.23, 0.26 on PET-MAD."}}, "r²SCAN+rVV10_structure": {"formula": "Sc24N72Al48Mo60", "cell_A": [[5.749, 0.0, 0.0], [-2.875, 15.009, 0.0], [-0.986, -5.354, 30.671]], "only_these_atoms_are_printed": "those from 0.7 Å inside the outermost cations' planes to 3.7 Å outside", "atoms_x_y_z_A": "Mo 2.37 5.51 -2.66; Mo 4.71 2.77 -2.59; Mo -1.22 10.43 -2.58; Mo 3.62 7.81 -2.53; Mo 1.13 0.29 -2.52; Mo 0.09 12.71 -2.48; Mo 1.73 10.13 -2.47; Mo 3.74 0.39 -2.45; Mo 2.76 12.84 -2.45; Mo 1.75 2.99 -2.44; Mo -0.46 5.15 -2.39; Mo 0.52 7.79 -2.39; N 1.98 6.86 -0.84; N -1.23 11.89 -0.80; N -0.93 8.19 -0.64; N 1.59 13.10 -0.63; N 4.59 1.77 -0.61; N 1.85 3.15 -0.38; N 1.92 0.02 -0.18; N -0.68 5.02 -0.15; N 2.04 9.97 -0.11; Sc 2.92 4.94 -0.09; Sc -0.05 10.06 -0.07; Sc 2.67 14.96 -0.03; Al 2.96 8.33 0.00; Al 2.77 11.68 0.00; Al 0.02 3.25 0.02; Al 0.13 6.71 0.03; Al -0.17 13.33 0.06; Al 2.83 1.66 0.08; N 0.15 6.81 16.43; N 3.00 8.13 16.47; N 0.12 13.12 16.48; N 0.06 3.15 16.50; N 3.03 11.85 16.52; N 2.75 4.97 16.53; N 2.88 1.83 16.56; N 2.61 15.00 16.59; N -0.13 9.96 16.69; Sc -0.88 5.02 16.86; Sc 2.03 9.97 16.93; Sc -0.95 14.94 16.95; Al 4.71 1.68 17.01; Al 1.96 6.63 17.01; Al -0.93 8.25 17.03; Al 1.92 13.29 17.03; Al 1.86 3.37 17.05; Al -0.91 11.66 17.07; Mo -0.22 9.93 19.28; Mo 1.85 14.96 19.36; Mo 2.78 2.34 19.43; Mo -2.17 12.43 19.48; Mo 0.70 12.54 19.49; Mo 3.54 5.04 19.49; Mo -0.13 2.56 19.49; Mo 0.78 5.03 19.59; Mo -1.20 7.47 19.62; Mo 1.69 7.54 19.64; Mo -1.12 14.95 19.68; Mo 2.65 9.95 19.68"}}, "run_times": ["r²SCAN+rVV10 relaxation of the film's bulk crystal in VASP, 2 runs (12 atoms): 1,216 to 1,844 s each on 32 vCPUs (AMD EPYC).", "r²SCAN+rVV10, PBEsol, LDA, RPBE, TASK band edges of the film's bulk crystal in VASP (12 atoms): 65 s on 32 vCPUs (AMD EPYC).", "HSE06 band edges of the film's bulk crystal in VASP (12 atoms): 1,201 s on 32 vCPUs (AMD EPYC).", "r²SCAN+rVV10 Berry phases and PBEsol optical permittivity of the film's bulk crystal in VASP (12 atoms): 685 s on 32 vCPUs (AMD EPYC).", "r²SCAN+rVV10 relaxation of an electrode's bulk crystal in VASP (2 atoms): 164 s on 16 vCPUs (AMD EPYC).", "search for an interface's structure with the learned potential PET-MAD, 2 runs (132 atoms): 593 to 787 s each on 32 vCPUs (AMD EPYC, Intel Xeon).", "first relaxation of a capacitor with the learned potential PET-MAD, 7 runs (168 to 204 atoms): 16 to 30 s each on 8 vCPUs (AMD EPYC).", "r²SCAN+rVV10 relaxation of a capacitor in VASP, with steps from PET-MAD, 7 runs (168 to 204 atoms): 2,085 to 4,988 s each on 32 vCPUs (AMD EPYC).", "r²SCAN+rVV10 single point of a capacitor in VASP, with Bader charges by critic2 (204 atoms): 1,458 s on 32 vCPUs (Intel Xeon).", "PBEsol, LDA, RPBE single points of a capacitor in VASP (204 atoms): 1,516 s on 32 vCPUs (AMD EPYC).", "PBEsol single point of a capacitor in VASP (204 atoms): 837 s on 32 vCPUs (Intel Xeon).", "r²SCAN+rVV10 single point of a capacitor with spin in VASP (204 atoms): 3,513 s on 32 vCPUs (AMD EPYC).", "TASK single point of a capacitor in VASP (204 atoms): 1,201 s on 32 vCPUs (Intel Xeon).", "r²SCAN+rVV10 band edges and Berry phase of a crystal that repeats the film's middle in VASP (12 atoms): 82 s on 32 vCPUs (Intel Xeon)."]}